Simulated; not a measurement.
{"formula": "Mn5GeB2", "space_group": "I4/mcm", "property": "magnetic ground state among collinear orders", "method": {"name": "r²SCAN", "program": "dft", "known_error": "On metals of V to Ni other than oxides and halides in our tests, it told rightly whether a magnet has a net moment or is an antiferromagnet in 82 of 96, made strong magnets' net moments 14% too large on average, and gave moments to 13 of 22 that have no magnetic order. Its competing phases and elements may have used any of our builds. Put on one zero, their energies agreed within 0.13 meV per atom in nine of ten, but about one magnetic run in fifty ended in another state."}, "notes": ["The moments are spins alone, and a site's is that within a sphere whose radius is about 0.4 of its atom's shortest bond.", "A label such as Mn1 counts that element's sites, in the structure's order.", "The polarisation is averaged over about 0.1 eV.", "Moments that are too large can reverse the polarisation's sign, as they do in iron.", "In our tests r²SCAN made most magnetic metals' net moments too large, a few by over half. A weak moment can be several times too large, and even a large one may not be real."], "caution": "Some of these results are doubtful; see the notes after them.", "structure": {"cell": {"a": 5.645, "c": 10.761}, "sites": [["Mn", "4c", 0, 0, 0], ["Mn", "16l", 0.1706, 0.6706, 0.1314], ["Ge", "4a", 0, 0, 0.25], ["B", "8h", 0.3818, 0.8818, 0]], "relaxed_in": "r²SCAN", "starting_structure": "a calculated one from the Alexandria database"}, "values": {"magnetic_order": "ferromagnetic", "kind_of_order_is_decided_in_this_method": true, "net_moment_μB_per_formula_unit": 10.61, "magnetisation_T": 1.44, "site_moments_μB": {"Mn1": 0.27, "Mn2": 2.65, "Ge": -0.15, "B": -0.17}, "spin_polarisation_at_fermi_level_percent": 25, "list_of_orders": [{"order": "parallel spins", "energy_meV_per_magnetic_atom": 0}, {"order": "spins opposed in none of the Mn1–Mn2 pairs at 2.53 Å, all of the Mn2–Mn2 pairs at 2.85 Å and none at 2.96 Å", "energy_meV_per_magnetic_atom": 53}, {"order": "spins opposed in half of the Mn1–Mn2 pairs at 2.53 Å, none of the Mn2–Mn2 pairs at 2.85 Å and none at 2.96 Å", "energy_meV_per_magnetic_atom": 64}, {"order": "spins opposed in all of the Mn1–Mn2 pairs at 2.53 Å, none of the Mn2–Mn2 pairs at 2.85 Å and none at 2.96 Å (2.5 to 2.9 μB on Mn)", "energy_meV_per_magnetic_atom": 115}]}, "ground_state": {"method": "r²SCAN", "program": "dft", "energy_above_hull_meV_per_atom": 53}, "notes_on_the_results": {"notes": ["By their coarse meshes of k-points, the list's energies can be several meV off.", "This is the lowest state found from 20 collinear starts. The list's distances and energies, per magnetic atom, are from rougher runs with fewer k-points, on the structure relaxed from parallel spins. With the two compared states relaxed and with the full k-points, the best other state (spins opposed in half of the Mn1–Mn2 pairs at 2.53 Å, none of Mn2–Mn2 at 2.85 Å and none at 2.96 Å) lies 39 meV per magnetic atom higher. The list leaves out further states, from +73 up. The atoms that count as magnetic here are 4/5 of the Mn.", "The best other state, which lay at +64 meV per magnetic atom in the rougher runs, has relaxed into a structure that differs from the ground state's by a strain of up to 1.5% and shifts of up to 0.09 Å. A start with parallel spins that is relaxed from there reaches no clearly lower form."]}}